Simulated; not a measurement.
{"formula": "BaIr2Al5", "space_group": "Immm", "property": "electric field gradients and quadrupole couplings", "method": {"name": "r²SCAN", "program": "dft", "known_error": "These runs use's own PAW data, which differ from the ground state's."}, "notes": ["The gradients are for atoms at rest. Vzz is the tensor's principal value of largest size. A coupling is the size of eQVzz/h, for the isotope's tabulated quadrupole moment Q (Stone, IAEA, INDC(NDS)-0833, 2021). A site's number counts its element's sites in the structure's order.", "Spin–orbit coupling is left out, which can move the gradients at and beside Ir. In our tests it moved some heavy elements' by next to nothing, and Bi's in Bi₂Se₃ by over half."], "caution": "Some of these results are doubtful; see the notes after them.", "values": {"sites": {"Ba": {"Vzz_1e21_V_per_m2": -7.95, "asymmetry": 0.93, "isotope": "137Ba", "quadrupole_coupling_size_MHz": 45.4, "highest_NQR_line_MHz": 25.8}, "Ir": {"Vzz_1e21_V_per_m2": 6.57, "asymmetry": 0.21, "Vzz_axis": "along c (towards a neighbouring Al)", "isotope": "191Ir", "quadrupole_coupling_size_MHz": 130, "highest_NQR_line_MHz": 65.3}, "Al1": {"Vzz_1e21_V_per_m2": -8.96, "asymmetry": 0.19, "isotope": "27Al", "quadrupole_coupling_size_MHz": 31.8, "highest_NQR_line_MHz": 9.46}, "Al2": {"Vzz_1e21_V_per_m2": 5.0, "asymmetry": 0.11, "isotope": "27Al", "quadrupole_coupling_size_MHz": 17.7, "highest_NQR_line_MHz": 5.31}}}, "structure": {"cell": {"a": 4.247, "b": 7.249, "c": 10.876}, "sites": [["Ba", "2a", 0, 0, 0], ["Ir", "4j", 0.5, 0, 0.2851], ["Al", "2d", 0.5, 0, 0.5], ["Al", "8l", 0, 0.1871, 0.3147]], "relaxed_in": "r²SCAN", "starting_structure": "a calculated one from the Alexandria database"}, "ground_state": {"method": "r²SCAN", "program": "dft", "energy_above_hull_meV_per_atom": 0, "magnetic_order": "none"}, "notes_on_the_results": {"notes": ["By Löwdin's projections in the DFT code, Ir's d orbitals hold 8.24 electrons, and dxy + dx²−y² − (dxz + dyz)/2 − dz² is +0.02, with z along the axis of Vzz. These counts move charge from anions to cations, so they compare only between sites with like neighbours, and to about 0.03 electron. A positive imbalance makes Vzz more positive, but uneven p orbitals, which aren't counted, often outweigh it.", "The gradient at Ir is less sure than the known error says.", "At Ba, Al1 and Al2, a coarser mesh of k-points may change the gradient by up to a quarter, or by 0.04 × 10²¹ V/m² where it is small.", "Where the asymmetry is near 1, Vzz's sign and axis say little."]}, "run_times": {"this_property": ["r²SCAN single point with electric field gradients (8 atoms, 2,400 k-points): 50 s on 4 vCPUs (Intel Xeon).", "r²SCAN single point with electric field gradients on a coarser k-mesh as a check (8 atoms, 1,215 k-points): 44 s on 4 vCPUs (Intel Xeon).", "r²SCAN single point (8 atoms, 540 k-points): 18 s on 4 vCPUs (AMD EPYC).", "Together these used 7.5 vCPU-minutes."]}}